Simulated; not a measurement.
{"formula": "NbO2F", "space_group": "Cc", "property": "band gap", "method": {"name": "HSE06, without phonons or spin–orbit coupling, but for the values that name the coupling", "program": "dft", "known_error": "In our tests on 25 oxides of early transition metals to which it gave 2 to 4 eV, HSE06 missed the measured gap, mostly an edge of absorption, by 0.4 eV on average, and was usually too wide."}, "structure": {"cell": {"a": 9.389, "b": 5.545, "c": 5.595, "beta": 125.55}, "sites": [["Nb", "4a", 0, 0.2183, 0], ["O", "4a", 0.0391, 0.0274, 0.7668], ["O", "4a", 0.2614, 0.3016, 0.2713], ["F", "4a", 0.4859, 0.0246, 0.7671]], "relaxed_in": "r²SCAN", "starting_structure": "a calculated one from the Materials Project"}, "values": {"band_gap_eV": 3.8, "gap_type": "direct", "valence_top_at": "Γ", "conduction_bottom_at": "Γ", "least_direct_gap_eV": 3.8, "band_gap_with_spin_orbit_eV": 3.79}, "measured": ["Measured on NbO2F (alloy, Pm-3m): band gap 3.1 eV (diffuse reflectance).", "Measured on NbO2F (alloy, Pm-3m): band gap 3.2 eV.", "Measured on NbO2F (alloy, Pm-3m): band gap 3.29 eV (UV-vis diffuse reflectance).", "Measured on NbO2F (ReO3 type, Pm-3m): optical gap 3.1 eV (diffuse reflectance)."], "ground_state": {"method": "r²SCAN", "program": "dft", "energy_above_hull_meV_per_atom": 37, "band_gap_eV": 2.78, "magnetic_order": "none"}, "notes_on_the_results": {"notes": ["The gap with spin–orbit coupling is HSE06's, less the 0.01 eV that the coupling takes from the gap in r²SCAN on this structure.", "The remaining notes are on the crystal's structure and ground state.", "The crystal lies 37 meV per atom above another structure of this formula, one from our own calculations in space group P3_121."]}, "run_times": {"this_property": ["HSE06 single point with band energies (8 atoms, 75 k-points, bands at 7 k-points): 20 s on 16 vCPUs (AMD EPYC).", "r²SCAN+SOC single point with band energies (8 atoms, 72 k-points, with a search for the band edges over many further k-points): 16 s on 16 vCPUs (AMD EPYC).", "Together these used 9.6 vCPU-minutes.", "Of these, the runs added for a study of the band edges with spin–orbit coupling (methods run: r²SCAN+SOC) used 4.3 vCPU-minutes.", "A calculation may also rest on runs that weren't added for it."]}}